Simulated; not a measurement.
{"formula": "HgCd2Se2S", "space_group": "Cmc2_1", "property": "Seebeck coefficient against doping and temperature", "of": {"carriers": "electrons"}, "method": {"name": "Boltzmann equation at a constant relaxation time, on r²SCAN's bands with spin–orbit coupling and without rVV10", "program": "The DFT code and BoltzTraP2 26.3.1", "known_error": "In our tests on 18 doped crystals with gaps under 1 eV in r²SCAN, it missed 76 measured coefficients by 24 μV/K in the median, and nine in ten by under 100."}, "notes": ["BoltzTraP2 interpolated the bands from 124 k-points that symmetry leaves distinct, and misses further points near the edges by about 1 meV.", "Each mass is that of one parabolic band with as many electrons and the same conductivity or Seebeck coefficient. Those are of the electrons alone, and count the undoped crystal's own among them.", "The values without an axis are for grains of all orientations side by side.", "While one sign of carrier conducts, the coefficient depends on how the relaxation time changes with energy, and not on its length. The second set of values has scattering in proportion to the density of states, which in doped crystals missed measurements by more, nearly always falling short, and sometimes had the wrong sign.", "The highest power factor is sought among the dopings of 10¹⁷ to 10²¹ per cm³ that give the coefficient the carriers' own sign, and leave the Fermi level within 0.5 eV of the gap.", "Doping only moves the Fermi level in the static crystal's bands, which is crude at 10²¹ per cm³. Phonon drag and polarons are left out, and whether the crystal can be so doped or so heated isn't calculated.", "The remaining notes are on the crystal's structure and ground state.", "Without spin–orbit coupling, a narrow gap in r²SCAN+rVV10 of a compound of Sb, Te, Hg or Tl can be too wide as well as too narrow."], "caution": "Some of these results are doubtful; see the notes after them.", "structure": {"cell": {"a": 12.792, "b": 7.381, "c": 6.971}, "sites": [["Hg", "4a", 0, 0.1589, 0], ["Cd", "8b", 0.162, 0.328, 0.4823], ["Se", "8b", 0.166, 0.3331, 0.8616], ["S", "4a", 0, 0.1644, 0.3664]], "relaxed_in": "r²SCAN+rVV10", "starting_structure": "a calculated one from the Alexandria database"}, "values": {"net_doping_per_cm3": [1e+18, 1e+19, 1e+20, 1e+21], "seebeck_coefficient_microvolt_per_K": {"300 K": [-179, -58, null, null], "600 K": [-270, -112, null, null], "900 K": [-304, -157, null, null]}, "seebeck_coefficient_with_scattering_by_density_of_states_microvolt_per_K": {"300 K": [-127, -23, null, null], "600 K": [-205, -55, null, null], "900 K": [-247, -88, null, null]}, "seebeck_coefficient_by_axis_microvolt_per_K": {"a": {"300 K": [-179, -58, null, null], "600 K": [-270, -112, null, null], "900 K": [-303, -157, null, null]}, "b": {"300 K": [-179, -58, null, null], "600 K": [-269, -111, null, null], "900 K": [-302, -156, null, null]}, "c": {"300 K": [-179, -58, null, null], "600 K": [-270, -112, null, null], "900 K": [-306, -157, null, null]}}, "conductivity_over_relaxation_time_1e18_per_ohm_m_s": {"300 K": [0.31, 2.5, null, null], "600 K": [0.28, 2.3, null, null], "900 K": [0.28, 2.1, null, null]}, "conductivity_over_relaxation_time_by_axis_1e18_per_ohm_m_s": {"a": {"300 K": [0.29, 2.3, null, null], "600 K": [0.26, 2.2, null, null], "900 K": [0.27, 2.0, null, null]}, "b": {"300 K": [0.31, 2.4, null, null], "600 K": [0.27, 2.3, null, null], "900 K": [0.28, 2.1, null, null]}, "c": {"300 K": [0.34, 2.7, null, null], "600 K": [0.3, 2.5, null, null], "900 K": [0.3, 2.3, null, null]}}, "undoped_seebeck_coefficient_microvolt_per_K": {"600 K": -455, "900 K": -298}, "undoped_seebeck_coefficient_with_scattering_by_density_of_states_microvolt_per_K": {"600 K": -511, "900 K": -328}, "undoped_seebeck_coefficient_by_axis_microvolt_per_K": {"a": {"600 K": -450, "900 K": -293}, "b": {"600 K": -442, "900 K": -291}, "c": {"600 K": -470, "900 K": -308}}, "undoped_conductivity_over_relaxation_time_1e18_per_ohm_m_s": {"600 K": 0.0079, "900 K": 0.11}, "undoped_conductivity_over_relaxation_time_by_axis_1e18_per_ohm_m_s": {"a": {"600 K": 0.0075, "900 K": 0.11}, "b": {"600 K": 0.0079, "900 K": 0.11}, "c": {"600 K": 0.0084, "900 K": 0.12}}, "undoped_carriers_of_each_sign_per_cm3": {"600 K": 2.6e+16, "900 K": 4.2e+17}, "fermi_level_above_the_conduction_band_bottom_eV": {"300 K": [0.03, 0.18, null, null], "600 K": [-0.02, 0.16, null, null], "900 K": [-0.09, 0.13, null, null]}, "conductivity_mass_in_electron_masses": {"300 K": [0.09, 0.11, null, null], "600 K": [0.1, 0.12, null, null], "900 K": [0.12, 0.13, null, null]}, "seebeck_mass_in_electron_masses": {"300 K": [0.08, 0.091, null, null], "600 K": [0.086, 0.095, null, null], "900 K": [0.093, 0.1, null, null]}, "highest_power_factor_over_relaxation_time_1e10_W_per_m_K2_s": {"300 K": 1.1, "600 K": 2.9, "900 K": 5.4}, "doping_at_that_power_factor_per_cm3": {"300 K": 2e+18, "600 K": 7e+18, "900 K": 2e+19}, "seebeck_coefficient_at_that_power_factor_microvolt_per_K": {"300 K": -135, "600 K": -130, "900 K": -128}, "gap_of_these_bands_eV": 0.64}, "ground_state": {"method": "r²SCAN+rVV10", "program": "dft", "energy_above_hull_meV_per_atom": 29, "magnetic_order": "none"}, "notes_on_the_results": {"notes": ["The undoped crystal's own electrons and holes change the coefficient by 10 μV/K or more up to 10¹⁸ per cm³ at 900 K, and the second set's often at heavier doping and lower temperature too. Those values hang on the gap, and on giving electrons and holes the same relaxation time. r²SCAN usually makes a gap too narrow. HSE06 gives these bands a gap of 1.11 eV.", "The bands have a gap of 0.64 eV, against a gap of 0.70 eV without spin–orbit coupling.", "Within 0.3 eV of their bottom, the conduction bands have minima at Γ (one valley).", "The undoped values hang on the gap, and the coefficient above all on the assumption that electrons and holes have the same relaxation time. At 600 K they hold only for a perfect crystal, since a real one's defects can outnumber so few carriers. At 300 K the gap is too wide for the sums to give them.", "A null Seebeck coefficient at one doping is where the Fermi level would lie over 0.5 eV beyond the gap, which wasn't calculated."]}, "run_times": {"this_property": ["r²SCAN single point, 2 runs (12 atoms): 11 s (36 k-points) and 65 s (120 k-points) on 4 vCPUs.", "r²SCAN single point with band energies (12 atoms, 72 k-points, bands at 84 k-points): 24 s on 16 vCPUs (AMD EPYC).", "r²SCAN single point with band energies (12 atoms, 72 k-points, bands at 4 k-points): 42 s on 4 vCPUs (Intel Xeon).", "r²SCAN+SOC single point with band energies, 4 runs (12 atoms, 72 k-points): from 37 s (bands at 25 k-points) to 59 s (bands at 62 k-points) on 16 vCPUs (AMD EPYC), summing to 3.0 min.", "BoltzTraP2, band interpolation and Boltzmann transport (12 atoms, 14 bands, 124 irreducible k-points): 8 s on 4 vCPUs (AMD EPYC).", "BoltzTraP2, band interpolation and search for valleys (12 atoms, 14 bands, 124 irreducible k-points): 8 s on 4 vCPUs (AMD EPYC).", "Together these used 63 vCPU-minutes."]}}